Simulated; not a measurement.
{"formula": "SrLaMnN4", "space_group": "P2_1/m", "property": "electronic permittivity and Born charges", "method": {"name": "HSE06 perturbation theory, with the ions held, on the structure from r²SCAN", "program": "dft", "known_error": "In our tests of HSE06 on 19 crystals without moments, the electronic permittivity was typically 2% from the measured one, and at worst 35% too low."}, "notes": ["The indices and the reflectance, at normal incidence, hold well below the gap and above the vibrations, and the polarisability is by Clausius and Mossotti's relation. A single permittivity is a mean over directions, and the single index and the reflectance follow from the mean electronic permittivity. The principal indices are listed lowest first, and the birefringence is their spread.", "Tensors have x along a and y in the plane of a and b, and a Born tensor is that of the atom at its site's listed position, with a row for each direction of the field. An element's sites are numbered in the structure's order.", "The structure's stability wasn't tested in HSE06.", "The remaining notes are on the crystal's structure and ground state.", "The gap in r²SCAN is typically 20 to 30% too narrow, by our tests."], "caution": "Some of these results are doubtful; see the notes after them.", "values": {"electronic_permittivity": 5.48, "refractive_index": 2.34, "principal_refractive_indices": [2.194, 2.404, 2.418], "birefringence": 0.223, "reflectance_below_the_gap": 0.161, "electronic_polarisability_Å3_per_formula_unit": 15.7, "electronic_permittivity_tensor": [[5.77, 0, -0.07], [0, 5.84, 0], [-0.07, 0, 4.82]], "born_charges_e": [{"site": "Sr", "mean": 2.69, "tensor": [[2.16, 0, 0.25], [0, 2.44, 0], [-0.2, 0, 3.46]]}, {"site": "La", "mean": 3.65, "tensor": [[4.63, 0, -0.5], [0, 4.01, 0], [0.26, 0, 2.32]]}, {"site": "Mn", "mean": 2.49, "tensor": [[2.94, 0, 0.04], [0, 2.69, 0], [-0.08, 0, 1.85]]}, {"site": "N1", "mean": -2.06, "tensor": [[-1.98, 0, -0.47], [0, -1.68, 0], [-0.79, 0, -2.51]]}, {"site": "N2", "mean": -2.19, "tensor": [[-3.48, 0, 0.87], [0, -0.96, 0], [1.17, 0, -2.12]]}, {"site": "N3", "mean": -2.29, "tensor": [[-2.14, 0.81, -0.09], [0.8, -3.24, 0.04], [-0.18, 0.18, -1.5]]}]}, "structure": {"cell": {"a": 5.777, "b": 5.438, "c": 7.274, "beta": 106.37}, "sites": [["Sr", "2e", 0.2195, 0.25, 0.4404], ["La", "2e", 0.2683, 0.25, 0.9588], ["Mn", "2e", 0.7169, 0.25, 0.7927], ["N", "2e", 0.8702, 0.25, 0.0278], ["N", "2e", 0.9188, 0.25, 0.6643], ["N", "4f", 0.4627, 0.5048, 0.2504]], "relaxed_in": "r²SCAN", "starting_structure": "a calculated one from the Alexandria database"}, "ground_state": {"method": "r²SCAN", "program": "dft", "energy_above_hull_meV_per_atom": 71, "magnetic_order": "none"}, "notes_on_the_results": {"notes": ["Where the gap without exact exchange is narrow or closed, as it is here, HSE06's electronic permittivity can be far off."]}, "run_times": {"this_property": ["HSE06 single point (14 atoms, 36 k-points): 25 s on 16 vCPUs (Intel Xeon).", "HSE06 DFPT permittivity and Born charges with their ground state (14 atoms, 36 k-points, further k-points of its own for the field's response): 2.1 min on 16 vCPUs (Intel Xeon).", "Together these used 41 vCPU-minutes."]}}